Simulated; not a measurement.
{"formula": "Cu2GaAsSe4", "space_group": "I-42m", "property": "band gap", "method": {"name": "HSE06, without phonons or spin–orbit coupling, but for the values that name the coupling", "program": "dft", "known_error": "In our tests on 80 compounds of Cu or Ag, HSE06 missed the measured gap by 0.35 eV on average, and was usually too narrow."}, "notes": ["HSE06's band edges were sought on its k-mesh, at points where the ground state's bands lie at or near their edges, and where its own levels pointed to a narrower gap. So a place that symmetry doesn't fix is usually taken from those bands, and is only rough.", "Coordinates of k are in the reciprocal axes of the conventional cell."], "values": {"band_gap_eV": 0.48, "gap_type": "indirect", "valence_top_at": "zone-boundary point k = (0.5, 0, 0.5)", "conduction_bottom_at": "zone-boundary point k = (0, 0, 1)", "least_direct_gap_eV": 1.09, "least_direct_gap_at": "near k = (0, 0, 0.67)", "band_gap_with_spin_orbit_eV": 0.48}, "structure": {"cell": {"a": 5.71, "c": 11.322}, "sites": [["Cu", "4d", 0, 0.5, 0.25], ["Ga", "2a", 0, 0, 0], ["As", "2b", 0, 0, 0.5], ["Se", "8i", 0.2347, 0.2347, 0.1351]], "relaxed_in": "r²SCAN", "starting_structure": "a calculated one from the Alexandria database"}, "ground_state": {"method": "r²SCAN", "program": "dft", "energy_above_hull_meV_per_atom": 114, "band_gap_eV": 0.12, "magnetic_order": "none"}, "notes_on_the_results": {"notes": ["Spin–orbit coupling doesn't change the gap in r²SCAN on this structure, and so is taken not to change HSE06's."]}, "run_times": {"this_property": ["HSE06 single point with band energies (8 atoms, 75 k-points, bands at 6 k-points): 32 s on 16 vCPUs (AMD EPYC).", "HSE06 single point (8 atoms, 75 k-points): 18 s on 16 vCPUs (AMD EPYC).", "r²SCAN+SOC single point with band energies (8 atoms, 75 k-points, with a search for the band edges over many further k-points): 25 s on 16 vCPUs (AMD EPYC).", "Together these used 20 vCPU-minutes.", "Of these, the runs added for a study of the band edges with spin–orbit coupling (methods run: r²SCAN+SOC) used 6.7 vCPU-minutes.", "A calculation may also rest on runs that weren't added for it."]}}